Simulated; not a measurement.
{"formula": "RbKBeBr4", "space_group": "P2_1/m", "property": "Bader charges", "method": {"name": "r²SCAN+rVV10, with Bader's analysis of the density", "program": "our DFT code", "known_error": "In our tests on over 100 crystals, our DFT code's and VASP's mean charges of an element differed by 0.01 e in the median, and by about 0.3 e at most, in perchlorates, where our DFT code's match a calculation with all the electrons."}, "notes": ["A Bader charge is not an oxidation state: in a salt it's usually smaller, and in an alloy it also counts how the atoms share the space.", "Our own script averages the atoms' charges, and gives any maximum of the density on a bond between two like atoms of a non-metal or metalloid to those atoms.", "The remaining notes are on the crystal's structure and ground state.", "The gap of a halide in r²SCAN+rVV10 is typically 25 to 35% too narrow, by our tests."], "structure": {"cell": {"a": 6.66, "b": 7.175, "c": 9.542, "beta": 110.44}, "sites": [["Rb", "2e", 0.1662, 0.25, 0.4024], ["K", "2e", 0.3051, 0.25, 0.9695], ["Be", "2e", 0.6777, 0.25, 0.7815], ["Br", "2e", 0.8459, 0.25, 0.0278], ["Br", "2e", 0.9023, 0.25, 0.6608], ["Br", "4f", 0.474, 0.0033, 0.7235]], "relaxed_in": "r²SCAN+rVV10", "starting_structure": "a calculated one from the Alexandria database"}, "values": {"mean_charges_e": {"Rb": 0.86, "K": 0.85, "Be": 1.69, "Br": -0.85}, "mean_basin_volumes_Å3": {"Rb": 29.2, "K": 21.1, "Be": 2.1, "Br": 40.3}}, "ground_state": {"method": "r²SCAN+rVV10", "program": "our DFT code", "energy_above_hull_meV_per_atom": 0, "magnetic_order": "none"}, "run_times": {"this_property": ["Our DFT code, r²SCAN+rVV10 single point with Bader charges (14 atoms, 96 k-points): 15 s on 16 vCPUs (Intel Xeon)."]}}